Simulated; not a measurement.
{"formula": "Ba5Re3O15(NO3)", "space_group": "P6_3cm", "property": "Bader charges", "method": {"name": "r²SCAN, with Bader's analysis of the density", "program": "our DFT code", "known_error": "In our tests on over 100 crystals, our DFT code's and VASP's mean charges of an element differed by 0.01 e in the median, and by about 0.3 e at most, in perchlorates, where our DFT code's match a calculation with all the electrons."}, "notes": ["Sites are numbered by element in the order of the structure's list, and are given only where an element's atoms differ by 0.05 e or more.", "A Bader charge is not an oxidation state: in a salt it's usually smaller, and in an alloy it also counts how the atoms share the space.", "Our own script averages the atoms' charges, and gives any maximum of the density on a bond between two like atoms of a non-metal or metalloid to those atoms.", "The values leave out spin–orbit coupling.", "The remaining notes are on the crystal's structure and ground state.", "The gap in r²SCAN is typically 20 to 30% too narrow, by our tests."], "caution": "The crystal's structure or ground state is in some doubt; see the notes after the results.", "values": {"mean_charges_e": {"Ba": 1.68, "Re": 2.98, "N": 0.86, "O": -1.01}, "charges_of_unlike_sites_e": {"O1": -0.59, "O2": -0.98, "O3": -1.16, "O4": -1.09}, "mean_basin_volumes_Å3": {"Ba": 23.7, "Re": 10.4, "N": 6.3, "O": 14.9}}, "structure": {"cell": {"a": 11.281, "c": 7.697}, "sites": [["Ba", "4b", "1/3", "2/3", 0], ["Ba", "6c", 0.2778, 0, 0.2464], ["Re", "6c", 0.395, 0, 0.7977], ["N", "2a", 0, 0, 0.4136], ["O", "6c", 0.1109, 0, 0.912], ["O", "6c", 0.3036, 0, 0.6157], ["O", "12d", 0.1276, 0.5508, 0.2564], ["O", "12d", 0.1291, 0.3965, 0.9399]], "relaxed_in": "r²SCAN", "starting_structure": "a measured one from the Crystallography Open Database"}, "ground_state": {"method": "r²SCAN", "program": "our DFT code", "energy_above_hull_meV_per_atom": 0, "magnetic_order": "none"}, "notes_on_the_results": {"notes": ["The remaining notes are on the crystal's structure and ground state.", "The crystal's relaxation moved far from the starting structure."]}, "run_times": {"this_property": ["Our DFT code, r²SCAN single point with Bader charges (54 atoms, 80 k-points): 58 s on 16 vCPUs (AMD EPYC)."]}}